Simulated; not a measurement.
{"formula": "MnHfO3", "space_group": "R-3", "property": "band gap", "method": {"name": "HSE06, without phonons or spin–orbit coupling, but for the values that name the coupling", "program": "dft", "known_error": "We have no test on such salts of divalent manganese, and in our tests on ten ionic halides without moments, to which it gave 4 to 6 eV, HSE06 was 1.1 to 2.6 eV narrower than the measured band gap."}, "notes": ["HSE06's band edges were sought on its k-mesh, at points where the ground state's bands lie at or near their edges, and where its own levels pointed to a narrower gap. So a place that symmetry doesn't fix is usually taken from those bands, and is only rough.", "Excitations within a partly filled d shell can absorb light far below this gap.", "That is with the moments along c, and is only an estimate, since a magnet's band edges may be other states in the two methods.", "Coordinates of k are in the reciprocal axes of the conventional cell.", "The remaining notes are on the crystal's structure and ground state.", "r²SCAN+U can choose the wrong magnetic order, or give one to a crystal that really has none."], "values": {"band_gap_eV": 4.79, "gap_type": "indirect", "valence_top_at": "near k = (0.01, 0.01, 0.64)", "conduction_bottom_at": "Γ", "least_direct_gap_eV": 4.95, "least_direct_gap_at": "near k = (0, 0, 0.2)", "band_gap_with_spin_orbit_eV": 4.79, "sizes_of_the_largest_moments_within_atomic_spheres_μB": {"Mn": 4.24}}, "structure": {"cell": {"a": 5.407, "c": 14.462}, "sites": [["Mn", "6c", 0, 0, 0.1393], ["Hf", "6c", 0, 0, 0.3527], ["O", "18f", 0.0168, 0.308, 0.2539]], "relaxed_in": "r²SCAN+U (U = 1.7 eV on Mn)", "starting_structure": "a calculated one from the Open Quantum Materials Database"}, "ground_state": {"method": "r²SCAN+U", "program": "dft", "energy_above_hull_meV_per_atom": 31, "band_gap_eV": 3.89, "band_gap_with_spin_orbit_eV": 3.88, "magnetic_order": "antiferromagnetic"}, "notes_on_the_results": {"notes": ["At their nearest, the two edges' k-points lie 0.28 Å⁻¹ apart.", "Spin–orbit coupling doesn't change the gap in r²SCAN+U on this structure, and so is taken not to change HSE06's."]}, "run_times": {"this_property": ["HSE06 single point with band energies (10 atoms, 50 k-points, bands at 7 k-points, spin-polarised): 30 s on 16 vCPUs (AMD EPYC)."]}}